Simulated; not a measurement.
{"defect": "a vacancy of O", "passivant": "2 La in place of 2 Hf beside it", "place": "0.7 Å into the orthorhombic HfO₂ from interface 1, orthorhombic HfO₂(100) under amorphous SiO₂", "stack": "orthorhombic HfO₂(100) on amorphous SiO₂", "series": ["the passivants of one O vacancy (at O137, a vacancy of O) in a stack of orthorhombic HfO₂(100) on amorphous SiO₂, by the passivant", "2 La in place of 2 Hf beside it, at the vacancy that O137 leaves in a stack of orthorhombic HfO₂(100) on amorphous SiO₂, and in stacks of the same bonding, by the share of Zr among Hf and Zr"], "model": "The clean cell has 261 atoms and is 11.3 × 11.3 Å in the plane. It repeats 13 Å of orthorhombic HfO₂ and 13 Å of amorphous SiO₂, with no vacuum. The periodic stack has 13 Å of orthorhombic HfO₂(100), at its own lattice, and 13 Å of amorphous SiO₂, with two abrupt interfaces and no hydrogen. The crystal's longest axis is normal to the interfaces, so it is polarised along them, and not across them. The glass was melted and quenched between the crystal's faces, with springs to keep the crystal whole, on the learned potential NEP89, and then annealed on the learned potential PET-MAD, while a restraint kept the layers from polarising along the normal. This one was chosen from 8 that r²SCAN relaxed, by their energies, gaps, built-in fields and odd coordinations. r²SCAN aged it by keeping whichever of 210 local disturbances lowered it, and relaxed its atoms and its period. It is one model of many possible local structures.", "method": "Plane-wave PAW DFT in our DFT code, with waves that fade out about a cutoff of 510 eV and end at 561, the one k-point (¼, ¼, ¼) and 0.01 eV of Gaussian smearing. The meta-GGA r²SCAN and the screened hybrid HSE06 each relaxed all the atoms, at a fixed lattice. The learned potential PET-MAD, which knows no charge, relaxed 34 starts of the bare defect and 58 with the passivant, and proposed their forms. Rough neutral single points, and then the relaxed states' orbitals, suggested which charges could be stable with the Fermi level between about -0.6 and 6.9 eV on HSE06's scale below. No charge past ±4 was tried, nor past ±2 in a cell that differs from the clean one only by an O atom or an added H. r²SCAN relaxed the likeliest forms, and any that were built by rule, with the charge +2, +1 or 0 when bare and +4, +3, +2, +1, 0, −1 or −2 with the passivant. In each charge that the bare defect or the passivated one held, it also relaxed any new form among the lowest two that another learned potential found from those forms and 32 or more distortions. For the bare and the passivated defect that search had two rounds, whose starts and forms are counted together, repeats included. The second had more and other distortions, and handed up to twice as many forms to r²SCAN. HSE06 relaxed the lowest of them, and further starts. Each charge's lowest state was then solved again with a free spin and a search for lower electronic states. A charge counts only if it stays at the defect, and its periodic images are removed by this study's own solution of Komsa and Pasquarello's model for layered dielectrics. The single points are only of the charges that HSE06 holds. So small a cell can't show a shallow level. A layer's band edges are calculated apart, in the same functional on a k-mesh, and lined up by the potential at its inner atoms. They are the bulk material's, and lack a thin layer's confinement, though a monolayer's are those of the lone sheet. A crystal's have r²SCAN's shift from spin–orbit coupling, which nothing else has, and a glass's lie in the tails of its bands. No energy has vibrations or temperature.", "known_errors": "Against 10 measured activation energies of H₂'s reaction with dangling bonds and of the H's loss, with zero-point terms, HSE06 was 0.35 eV off on average (16% of their size). That missed our marks, but beat predicting no change between like cases. The others' mean misses were: HISS 0.36 eV (17%), r²SCAN 0.39 eV (18%). At the Si and Ge of a channel, its barriers counted from H₂ in the gas were on average 0.33 eV too low (21%), and its energies to free an H atom 0.48 eV too high (18%). Some of the measured barriers count from H₂ dissolved in the oxide, which could move that first error by 0.1 eV (6%) either way. Those are all in Si, SiGe, SiC or SiO₂, and no other material's, passivant's or step's energy was checked. r²SCAN's anharmonic X–H stretches were on average 2.6% from 12 measured ones, some of them on free surfaces. That failed our check, as it did no better between like cases than predicting no change. Against 10 measured levels of dangling bonds at Si and SiC under SiO₂, HSE06 was 0.58 eV off on average (28% of the gap). That failed our check, as it did no better between like cases than predicting no change. On Si its +1/0 levels were on average 0.31 eV too low (28%), and its 0/−1 levels 0.13 eV too high (12%). On SiC those of a C adatom over a second-layer C, which may not be the measured centre, were 2.01 eV too high (62%). Against 46 measured levels of main-group defects in bulk crystals, placed in the middle of such stacks' channels, HSE06 gave a value for 43, and was 0.13 eV off on average (7% of the gap). That missed our marks, but beat predicting no change between like cases. Against 24 measured levels of transition metals placed likewise, HSE06 was 0.18 eV off on average (13% of the gap). That passed our check. Against 9 measured levels in insulators, which are less surely assigned, HSE06 gave a value for 7, and was 0.54 eV off on average (8% of the insulator's calculated gap), mostly too low. That missed our marks, but beat predicting no change between like cases. Against 36 measured valence offsets at insulators, HSE06 was 0.73 eV off on average (36% of their size), mostly too low. That missed our marks, but beat predicting no change between like cases. HSE06's isotropic hyperfine couplings were a median of 22% from 9 measured ones. That missed our marks, but beat predicting no change between like cases. This stack's HSE06 barrier for holes from orthorhombic HfO₂ into amorphous SiO₂, as a mean over its interfaces, is 0.52 eV (52%) under the median of 2 laboratories' measurements. A 4×4 k-mesh moved r²SCAN's formation energies of seven defects by up to 0.03 eV (about 1%) in a stack on Si that is 12 Å wide, and a Si vacancy's by 0.18 eV (about 5%) in one of 11 Å. The search for forms had one round unless the method says two, and it can miss a lower one, above all in a glass. After one round, a harder search put some charge over 0.1 eV lower in r²SCAN in 18 of 70 random defects, by 0.55 eV on average (19% of those formation energies) and up to 1.3. After two, a third round did so in 8 of 50 others, by 0.47 eV on average (23% of those formation energies) and up to 1.0. A state with fewer than two unpaired electrons had our DFT code's light search for lower electronic states, and its standard one lowered none of 180 such states. In 139 defects, VASP's r²SCAN levels on the same structures differed by 0.02 eV on average (0.8% of the first layer's HSE06 gap). In 73 cases drawn at random, a wider search from another seed found a passivated form over 0.1 eV lower in r²SCAN for 21, by up to 3.44 eV (74% of its binding energy). In 69 cases, VASP's r²SCAN binding energy on the same structures differed by 0.03 eV on average (0.5%).", "notes": ["With the passivant: In HSE06 these atoms have left their sites in the clean stack, by up to 1.8 Å: in charge 0, O147, O199 and O205; in charge −2, O196. The energies and levels of such a charge include that rearrangement."], "conventions": "Edges, levels and orbitals count from each functional's own valence edge of orthorhombic HfO₂, where that layer comes nearest to the bare defect. A built-in field makes that edge vary with depth, which moves any energy that changes the charge. A binding energy is what it takes to remove the passivant, and a reaction energy is negative where passivation gives energy off. A solid element has its r²SCAN structure, a dense k-mesh, and no spin unless it's Cr, Mn, Fe, Co or Ni. A hybrid's energy for a metal is a doubtful zero, as the program often warned there of an unstable state, and its search lowered Co and Ni by 0.1 to 0.3 eV an atom. An energy at an edge or at mid-gap has the Fermi level there in orthorhombic HfO₂, and each defect in its lowest held charge. Atoms keep their numbers in the clean stack, added ones follow those, and z runs across the layers. Each near atom is at its periodic image nearest the defect, so a bond may cross the cell's edge. An IAO charge is an atom's charge in our DFT code's intrinsic atomic orbitals.", "band_edges_eV": {"HSE06": {"orthorhombic HfO₂": {"valence": 0.0, "conduction": 6.03}, "amorphous SiO₂": {"valence": -0.56, "conduction": 6.91}}, "HISS": {"orthorhombic HfO₂": {"valence": 0.0, "conduction": 6.91}, "amorphous SiO₂": {"valence": -0.61, "conduction": 7.94}}, "TASK": {"orthorhombic HfO₂": {"valence": 0.0, "conduction": 5.81}, "amorphous SiO₂": {"valence": -0.56, "conduction": 7.94}}, "r²SCAN": {"orthorhombic HfO₂": {"valence": 0.0, "conduction": 4.89}, "amorphous SiO₂": {"valence": -0.49, "conduction": 5.87}}, "G₀W₀ from HSE06, in the bulk crystal, on HSE06's scale, with no like correction to the defect's levels": {"known_error": "G₀W₀'s edges aren't shown to be better than the hybrids'. It has no vertex terms or vibrations, its gap of Si is 1.41 eV, or 26% over the 1.12 measured at room temperature, and a start from r²SCAN made seven crystals' gaps 6 to 15% narrower.", "orthorhombic HfO₂": {"valence": -0.82, "conduction": 6.08}}}, "reaction_energy_at_mid-gap_eV": {"exchanging atoms with double hcp La and hcp Hf": {"HSE06": 0.08, "HISS": 0.47, "r²SCAN": -0.41}}, "effect on the gap of orthorhombic HfO₂": {"bare, it has a deep level in the gap; with the passivant, it has a deep level in the gap": ["HSE06", "HISS", "TASK", "r²SCAN"]}, "lowest_held_charges_as_the_Fermi_level_rises_through_that_gap": {"bare": {"HSE06": ["+2", "+1", "0"], "HISS": ["+2", "+1", "0"], "TASK": ["+2", "+1", "0"]}, "passivated": {"HSE06": ["0", "−2"], "HISS": ["0", "−2"], "TASK": ["0", "−2"], "r²SCAN": ["0", "−2"]}}, "charge_transition_levels_eV": {"bare": {"+2/+1": {"HSE06": 4.44, "HISS": 5.06, "TASK": 3.93, "r²SCAN": 3.59}, "+1/0": {"HSE06": 4.89, "HISS": 5.6, "TASK": 4.51, "r²SCAN": 4.13}}, "passivated": {"0/−1, which are never the lowest together in HSE06": {"HSE06": 5.93, "HISS": 6.7, "TASK": 5.3, "r²SCAN": 5.09}, "0/−2": {"HSE06": 5.44, "HISS": 6.23, "TASK": 4.88, "r²SCAN": 4.59}, "−1/−2, which are never the lowest together in HSE06": {"HSE06": 4.94, "HISS": 5.75, "TASK": 4.46, "r²SCAN": 4.09}}}, "agreement_of_the_functionals": {"all_give_the_reaction_with_the_elements_one_sign": false}, "bare_at_mid-gap_in_HSE06": [{"charge": "+2", "net_spin_moment_mu_B": 0, "atoms": [{"atom": "Hf45", "bonds_angstrom": {"O100": 2.029, "O117": 2.047, "O101": 2.052, "O127": 2.081, "O134": 2.117, "O225": 2.155}, "iao_charge": 1.57, "iao_charge_in_the_clean_stack": 1.51}, {"atom": "Hf49", "bonds_angstrom": {"O229": 1.969, "O132": 2.06, "O126": 2.065, "O115": 2.111, "O106": 2.311, "O250": 2.401, "O205": 2.557}, "iao_charge": 1.62, "iao_charge_in_the_clean_stack": 1.63}], "distances_across_the_defect_angstrom": {"Hf45–Hf49": 3.92}, "new_bonds_angstrom": {"Hf49–O106": 2.31, "Hf49–O250": 2.4}, "largest_move_of_a_host_atom_angstrom": {"within 5 Å": 0.89, "beyond": 0.26}, "localised_orbitals": [{"eV": 5.54, "spin": "both", "filling": 0.0, "share_on_the_near_atoms": 0.71, "largest_shares": {"Hf45": 0.35, "O229": 0.08, "O127": 0.07}}], "included_correction_for_periodic_images_eV": 0.16}], "passivated_in_HSE06": [{"charge": "0", "net_spin_moment_mu_B": 0, "atoms": [{"atom": "La262", "bonds_angstrom": {"O100": 2.368, "O127": 2.38, "O117": 2.408, "O225": 2.498, "O229": 2.541, "O134": 2.61, "O101": 2.624, "O244": 2.862, "O126": 2.971}, "iao_charge": 1.15}, {"atom": "La263", "bonds_angstrom": {"O132": 2.275, "O229": 2.275, "O126": 2.414, "O115": 2.474, "O250": 2.625, "O106": 2.637, "O196": 2.95, "O199": 3.034}, "iao_charge": 1.19}, {"atom": "Hf43", "bonds_angstrom": {"O94": 2.05, "O196": 2.055, "O128": 2.075, "O147": 2.104, "O105": 2.121, "O115": 2.123, "O199": 2.335}, "iao_charge": 1.46, "iao_charge_in_the_clean_stack": 1.52}, {"atom": "O205", "bonds_angstrom": {"Si187": 1.588, "Si159": 1.798}, "bond_angles_degrees": [123.3], "iao_charge": -0.91, "iao_charge_in_the_clean_stack": -0.86}, {"atom": "Hf47", "bonds_angstrom": {"O134": 1.98, "O130": 1.986, "O120": 2.102, "O101": 2.119, "O190": 2.15, "O199": 2.231, "O94": 2.627}, "iao_charge": 1.59, "iao_charge_in_the_clean_stack": 1.56}, {"atom": "O147", "bonds_angstrom": {"Si187": 1.651, "Hf43": 2.104, "Hf48": 2.115}, "bond_angles_degrees": [97.0, 104.7, 153.6], "iao_charge": -0.82, "iao_charge_in_the_clean_stack": -0.86}], "new_bonds_angstrom": {"Hf43–O199": 2.33, "Hf47–O94": 2.63, "Hf48–O147": 2.11, "O100–La262": 2.37, "O101–La262": 2.62, "O106–La263": 2.64, "O115–La263": 2.47, "O117–La262": 2.41, "O126–La262": 2.97, "O126–La263": 2.41, "O127–La262": 2.38, "O132–La263": 2.27, "O134–La262": 2.61, "O145–Si175": 2.13, "Si159–O205": 1.8, "O196–La263": 2.95, "O199–La263": 3.03, "O225–La262": 2.5, "O229–La262": 2.54, "O229–La263": 2.27, "O244–La262": 2.86, "O250–La263": 2.62}, "broken_bonds_angstrom": {"Hf43–O205": 3.42, "Hf47–O147": 3.73}, "largest_move_of_a_host_atom_angstrom": {"within 5 Å": 1.77, "beyond": 0.48}, "included_correction_for_periodic_images_eV": 0.0, "near_atoms_angstrom": {"O229": [0.0, 0.38, 1.53], "La262": [-1.66, -0.18, -0.31], "La263": [1.79, 0.71, 0.17], "O126": [0.18, 2.03, -1.05], "O196": [1.11, -2.15, 0.35], "O100": [-0.57, -0.1, -2.4], "O115": [2.08, -0.75, -1.8], "Si176": [-0.67, -0.12, 2.92], "O127": [-1.83, -2.38, -1.19], "O225": [-2.52, 1.74, 1.05], "Si159": [0.74, -2.36, 2.1], "O135": [-0.76, -2.85, 1.45], "O244": [-2.25, -0.28, 2.49], "O117": [-2.54, 1.54, -1.74], "O250": [1.58, 3.27, 0.74], "O205": [2.37, -1.64, 2.36], "O105": [0.93, -3.06, -2.02], "Hf43": [2.67, -2.59, -0.91], "Si177": [-3.44, 0.68, 1.85], "O106": [3.15, 1.68, -1.87], "O132": [3.55, 1.8, 1.12], "O134": [-4.08, -0.25, 0.68], "O101": [-3.64, -0.7, -1.95], "O199": [4.08, -1.27, 0.4], "Si187": [3.69, -2.21, 1.7], "O147": [3.5, -3.55, 0.77], "O94": [4.18, -2.12, -2.22], "O130": [5.13, 0.38, -1.29], "O190": [-4.48, -2.81, 0.65], "Hf47": [-5.2, -1.23, -0.62], "O128": [2.64, -4.64, -1.2], "O120": [-4.71, -2.87, -1.85], "Hf48": [4.05, -5.47, 0.06]}}, {"charge": "−1", "net_spin_moment_mu_B": 1, "atoms": [{"atom": "La262", "bonds_angstrom": {"O100": 2.336, "O134": 2.339, "O127": 2.414, "O117": 2.513, "O225": 2.616, "O229": 2.688, "O101": 2.692, "O126": 2.97}, "iao_charge": 0.95}, {"atom": "La263", "bonds_angstrom": {"O229": 2.236, "O132": 2.284, "O126": 2.366, "O115": 2.395, "O205": 2.483, "O106": 2.61, "O250": 2.706}, "iao_charge": 1.03}], "new_bonds_angstrom": {"O100–La262": 2.34, "O101–La262": 2.69, "O106–La263": 2.61, "O115–La263": 2.4, "O117–La262": 2.51, "O126–La262": 2.97, "O126–La263": 2.37, "O127–La262": 2.41, "O132–La263": 2.28, "O134–La262": 2.34, "O205–La263": 2.48, "O225–La262": 2.62, "O229–La262": 2.69, "O229–La263": 2.24, "O250–La263": 2.71}, "largest_move_of_a_host_atom_angstrom": {"within 5 Å": 0.91, "beyond": 0.2}, "hirshfeld_spins": {"La262": 0.25, "Hf50": 0.24, "La263": 0.09, "Hf43": 0.06}, "hyperfine_couplings_MHz": [{"atom": "La262", "isotope": "La-139", "isotropic": 216.2, "principal_values": [184.0, 186.1, 278.5]}, {"atom": "Hf50", "isotope": "Hf-177", "isotropic": 51.3, "principal_values": [44.2, 45.2, 64.5]}, {"atom": "La263", "isotope": "La-139", "isotropic": 45.6, "principal_values": [38.1, 40.0, 58.8]}, {"atom": "O196", "isotope": "O-17", "isotropic": -12.2, "principal_values": [-27.0, -4.9, -4.8]}], "localised_orbitals": [{"eV": 4.74, "spin": "up", "filling": 1.0, "share_on_the_near_atoms": 0.8, "largest_shares": {"La262": 0.21, "Hf50": 0.19, "O196": 0.09, "O105": 0.07}}], "included_correction_for_periodic_images_eV": -0.01}, {"charge": "−2", "net_spin_moment_mu_B": 0, "atoms": [{"atom": "La262", "bonds_angstrom": {"O127": 2.337, "O100": 2.34, "O196": 2.43, "O134": 2.432, "O117": 2.511, "O225": 2.626, "O101": 2.672, "O126": 2.977, "O244": 2.991, "O229": 3.11}, "iao_charge": 1.1}, {"atom": "La263", "bonds_angstrom": {"O229": 2.244, "O132": 2.316, "O126": 2.369, "O115": 2.48, "O196": 2.488, "O106": 2.655, "O250": 2.742, "O205": 2.991}, "iao_charge": 1.11}, {"atom": "Hf47", "bonds_angstrom": {"O134": 1.975, "O199": 2.029, "O130": 2.036, "O120": 2.128, "O190": 2.163, "O101": 2.177}, "iao_charge": 1.59, "iao_charge_in_the_clean_stack": 1.56}, {"atom": "O147", "bonds_angstrom": {"Si187": 1.66, "Hf43": 2.144, "Hf48": 2.238}, "bond_angles_degrees": [95.2, 103.8, 132.6], "iao_charge": -0.87, "iao_charge_in_the_clean_stack": -0.86}], "new_bonds_angstrom": {"Hf48–O147": 2.24, "O100–La262": 2.34, "O101–La262": 2.67, "O106–La263": 2.65, "O115–La263": 2.48, "O117–La262": 2.51, "O126–La262": 2.98, "O126–La263": 2.37, "O127–La262": 2.34, "O132–La263": 2.32, "O134–La262": 2.43, "Si159–O205": 1.99, "O196–La262": 2.43, "O196–La263": 2.49, "O205–La263": 2.99, "O225–La262": 2.63, "O229–La262": 3.11, "O229–La263": 2.24, "O244–La262": 2.99, "O250–La263": 2.74}, "broken_bonds_angstrom": {"Hf47–O147": 2.93}, "largest_move_of_a_host_atom_angstrom": {"within 5 Å": 1.75, "beyond": 0.51}, "localised_orbitals": [{"eV": 1.18, "spin": "both", "filling": 1.0, "share_on_the_near_atoms": 0.81, "largest_shares": {"O135": 0.56, "O196": 0.15, "O237": 0.1}}, {"eV": 4.44, "spin": "both", "filling": 1.0, "share_on_the_near_atoms": 0.3, "largest_shares": {"Hf43": 0.24, "Hf50": 0.22, "Si159": 0.11, "O196": 0.07}}], "included_correction_for_periodic_images_eV": 0.1}], "higher_forms_with_the_passivant": {"charge 0": {"HSE06": [{"eV_higher": 0.24, "net_spin_moment_mu_B": 0, "new_bonds_angstrom": {"O100–La262": 2.3, "O101–La262": 2.74, "O106–La263": 2.62, "O115–La263": 2.4, "O117–La262": 2.45, "O126–La262": 2.84, "O126–La263": 2.42, "O127–La262": 2.41, "O132–La263": 2.26, "O134–La262": 2.34, "O196–La262": 3.11, "O205–La263": 2.57, "O225–La262": 2.57, "O229–La262": 2.63, "O229–La263": 2.24, "O244–La262": 3.05, "O250–La263": 2.68}, "broken_bonds_angstrom": {"Hf46–O98": 2.87}}], "r²SCAN": [{"eV_higher": 0.19, "net_spin_moment_mu_B": 0, "new_bonds_angstrom": {"O100–La262": 2.31, "O101–La262": 2.76, "O106–La263": 2.63, "O115–La263": 2.41, "O117–La262": 2.47, "O126–La262": 2.83, "O126–La263": 2.43, "O127–La262": 2.43, "O132–La263": 2.27, "O134–La262": 2.35, "O196–La262": 3.02, "O205–La263": 2.58, "O225–La262": 2.59, "O229–La262": 2.68, "O229–La263": 2.25, "O244–La262": 3.04, "O250–La263": 2.7}, "broken_bonds_angstrom": {"Hf46–O98": 2.9}}]}, "charge −2": {"r²SCAN": [{"eV_higher": 0.75, "net_spin_moment_mu_B": 0, "new_bonds_angstrom": {"O100–La262": 2.4, "O101–La262": 2.82, "O106–La263": 2.6, "O115–La263": 2.4, "O117–La262": 2.66, "O126–La262": 3.02, "O126–La263": 2.35, "O127–La262": 2.37, "O132–La263": 2.29, "O134–La262": 2.44, "O135–La262": 2.67, "Si154–O196": 1.93, "Si159–O205": 1.8, "O205–La263": 2.83, "O225–La262": 2.68, "O229–La262": 2.69, "O229–La263": 2.26, "O244–La262": 3.06, "O250–La263": 2.81}}]}}, "charges_tried_and_not_held_with_the_passivant": {"r²SCAN": {"+4": "a hole lay in the stack's own filled states, wholly or in part", "+3": "a hole lay in the stack's own filled states, wholly or in part", "+2": "the charge or a change of bonds went elsewhere in the stack", "+1": "the charge or a change of bonds went elsewhere in the stack"}}, "run_times": ["r²SCAN relaxation in our DFT code (261 atoms): 95 s on 16 vCPUs (AMD EPYC).", "search of the defect's forms with the learned potential PET-MAD, 4 runs (260 atoms): 170 to 449 s each on 16 vCPUs (AMD EPYC, Intel Xeon).", "r²SCAN single point with a search for lower states in our DFT code (261 atoms): 261 s on 16 vCPUs (AMD EPYC).", "r²SCAN rough single points on the proposed forms in our DFT code, 8 runs (260 atoms): 97 to 399 s each on 16 vCPUs (AMD EPYC, AMD EPYC 9755, Intel Xeon 6975P-C, Intel Xeon Platinum 8375C).", "r²SCAN relaxation in our DFT code, 38 runs (260 to 261 atoms): 13 to 38 s each on one H100.", "relaxations with a learned potential, and not DFT, 12 runs (260 atoms): 4 to 18 s each on one shared H100.", "r²SCAN single point with a search for lower states in our DFT code, 6 runs (260 atoms): 17 to 30 s each on one H100.", "HSE06 relaxation in our DFT code (261 atoms): 481 s on 32 vCPUs (AMD EPYC).", "HSE06 single point with a search for lower states in our DFT code (261 atoms): 63 s on one H200.", "HSE06 relaxation in our DFT code, 8 runs (260 atoms): 22 to 70 s each on one H100.", "HSE06 single point with a search for lower states in our DFT code, 6 runs (260 atoms): 56 to 76 s each on one H100.", "HISS single point with a search for lower states in our DFT code, 6 runs (260 atoms): 71 to 94 s each on one H100.", "HISS single point with a search for lower states in our DFT code (261 atoms): 75 s on one H200.", "TASK single point with a search for lower states in our DFT code, 6 runs (260 atoms): 18 to 32 s each on one H100.", "TASK single point with a search for lower states in our DFT code (261 atoms): 414 s on 16 vCPUs (AMD EPYC)."]}